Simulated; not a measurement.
{"formula": "Ca3MgO4", "space_group": "Cmmm", "property": "point defect", "of": {"defect": "Al on Mg's site"}, "method": {"name": "HSE06 supercell at one k-point, with the atoms held where r²SCAN left them after a search in PBEsol, and corrected for its size", "program": "VASP 6.6.1, with our DFT code for the band gap and the permittivities, and pydefect 0.10.1 for the correction"}, "notes": ["Charges from +1 to −1 were calculated, in a supercell of 72 atoms whose images lie 9.9 Å apart. There, at one mean-value k-point, away from Γ, VASP relaxed ten defect structures with PBEsol, and then, with r²SCAN, the best at each charge that the defect held. A relaxation stops, often at its first step in the second functional, once it is predicted to gain under 4 meV more in the first or 8 meV in the second, and that gain is counted. One that runs out of steps may have up to 50 meV left. The size correction (after Kumagai and Oba) uses a static permittivity of 16.3 to 19.0 by axis.", "Only the nearest neighbours are listed, so longer bonds may be left out.", "The remaining notes are on the crystal's structure and ground state.", "The gap in r²SCAN is typically 20 to 30% too narrow, by our tests."], "caution": "Some of these results are doubtful; see the notes after them.", "structure": {"cell": {"a": 6.602, "b": 9.329, "c": 3.302}, "sites": [["Ca", "2a", 0, 0, 0], ["Ca", "4f", 0.25, 0.25, 0.5], ["Mg", "2b", 0.5, 0, 0], ["O", "4h", 0.2641, 0, 0.5], ["O", "4i", 0, 0.2577, 0]], "relaxed_in": "r²SCAN", "starting_structure": "a calculated one from the Alexandria database"}, "values": {"host_band_gap_eV": 5.61, "stable_charges": [1, -1], "further_charges_may_be_stable": true, "transition_levels": [{"charges": "+1/-1", "above_valence_band_eV": 5.23, "below_conduction_band_eV": 0.38}]}, "ground_state": {"method": "r²SCAN", "program": "our DFT code", "energy_above_hull_meV_per_atom": 85, "magnetic_order": "none"}, "notes_on_the_results": {"notes": ["VASP then ran HSE06 on four of the defect's structures and on the perfect cell, with the atoms held. Those are the states that were stable in r²SCAN or might become so, and the hybrid hasn't tested any other charge. The valence-band top is the perfect cell's highest level, moved by r²SCAN's step from its k-point to the true top, and the gap of 5.6 eV is HSE06's by our DFT code.", "As the Fermi level rises through the gap, the defect's charge goes from +1 to −1. (+1/−1) lies 5.23 eV above the valence-band top and 0.38 eV below the conduction-band bottom. It takes more than one electron at once, but there the charge 0 lies 0.06 eV higher, so near that a negative U isn't shown.", "Counting from the valence-band top, the study from r²SCAN's energies, in the same gap, has (+1/0) at 5.13 eV; (0/−1) unsettled at 5.45 eV. That study's energy at a charge of 0 isn't plain r²SCAN's, whose self-interaction tends to spread a carrier. The trapped electron's energy is taken from its orbital, as calculated in the same structure without that carrier. Not all of that study's levels are settled.", "At a charge of +1, it has 6 O at 2.01 to 2.10 Å, where Mg had 6 O at 2.27 Å. At a charge of −1, it has 3 O at 1.94 to 2.13 Å, where Mg had 6 O at 2.27 Å (of which 3 O are now 2.96 to 3.10 Å away), and lies 0.5 Å off the site.", "With self-interaction taken out, the study in r²SCAN traps an electron 0.48 eV from the conduction-band bottom, at a charge of 0. Methods can differ by half an eV or more on such a carrier, even on one structure.", "HSE06 often makes so wide a gap too narrow, by a few tenths of an eV or, in the widest, by over 2 eV, so levels may lie further from one edge or both than is given, and one just inside the true gap may be missed."], "on_the_method": {"known_error": "Twenty donors' levels were 0.13 eV from measured ones on average, but the eight deeper than 0.1 eV were 0.3 off and the worst 1.2."}}, "run_times": {"this_property": ["Our DFT code, r²SCAN single point (8 atoms, 96 k-points): 4 s on 4 vCPUs (AMD EPYC).", "Our DFT code, HSE06 single point with band energies (8 atoms, 54 k-points, bands at 1 k-point): 13 s on 16 vCPUs (AMD EPYC).", "Our DFT code, r²SCAN single point with band energies (8 atoms, 225 k-points, bands at 4 k-points): 6 s on 4 vCPUs (AMD EPYC).", "Our DFT code, r²SCAN DFPT Γ-point phonons, permittivity and Born charges with their ground state (8 atoms, 96 k-points, further k-points of its own for the field's response): 14 s on 16 vCPUs (AMD EPYC).", "pydefect, finite-size charge corrections, 15 runs: 2 to 4 s each on 4 vCPUs (AMD EPYC), summing to 39 s.", "Its runs, timed or not, include those on the perfect crystal, and the semilocal search for the defect's structures."]}}